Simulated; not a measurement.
{"step": "Ti(CH3NCH2)* → Ti* + CH3NCH2*", "face": "γ-TiAl(110)", "about": "Part of a network of reactions for the thermal atomic layer deposition of TiAl on itself. The slab was cut from the crystal at rev-vdW-DF2's lattice (a = 2.808, c = 4.064 Å), and is 8.4 Å thick, with its lowest 57% of atoms held and Al outermost. Its indices are those of the usual four-atom cell, whose a is √2 times that one. In rev-vdW-DF2 it had the lowest surface energy, by only 1 to 3%, of 8 endings of 5 low-index faces that aren't polar, each in its smallest cell, at chemical potentials midway between those of the film's equilibria with its two neighbouring solids. In rev-vdW-DF2's tests of this slab with Cl, CO and an adatom, a finer k-mesh than the energies' moved an energy of adsorption by up to 0.02 eV (1.3%), a wider cell (where the site was the same) by 0.02 eV (1.4%), and more held layers by 0.09 eV (6.0%), where the percentages are of those energies' mean size. The film is taken to be this form of the crystal, though it may grow in another, or be amorphous. The clean slab has no moment in rev-vdW-DF2, but r²SCAN+rVV10 has a magnetic state that is 5 meV an atom lower, which isn't used.", "method": "Plane-wave PAW DFT in our DFT code. rev-vdW-DF2 made the structures and vibrations, from starts that learned potentials proposed, and r²SCAN+rVV10, optB88-vdW and RPBE are single points on those structures. optB88-vdW is close kin to rev-vdW-DF2, so their agreement shows little, and RPBE has no dispersion, so it binds large fragments too weakly. A star marks what is adsorbed. Each fragment is alone in its cell on a clean face, where a film that grows is crowded and rough. Energies are electronic, with no zero-point energy unless they say so. The slab is Al48Ti36, with its lowest 48 atoms held, in a cell of 1.37 nm² by 25 Å, with a dipole correction. Its k-mesh is 2×2 shifted for structures and 3×3 for energies, which are extrapolated from a Gaussian smearing of 0.2 eV. Each energy had a search for lower electronic states. rev-vdW-DF2's also tested for a magnet, and the other methods have spin only where it found one. Wavenumbers are with the slab held still, so by the reduced mass the stretch of a bond to one of its atoms is too low, by up to about half where that atom is much the lighter. Reactants and products are each at their lowest found, and apart, from runs that aren't among those timed here. Atoms count as bonded within 1.22 times the sum of their covalent radii plus 0.1 Å, and hollows of different stacking aren't told apart.", "search": "The learned potential PET-MAD began 18 scans and 40 guesses with the bonds half made, and refined the lowest, which it also tried at 24 other places. Another learned potential climbed from 32 copies of the lowest tops. DFT tried 3 of the lowest paths, and a lower one may exist. Moves between sites and conformers are taken to be faster than the step. One calculator jumped between all these structures, which is the likely cause of any warning on its trajectory's energy.", "known_errors": ["Against 15 barriers of small molecules on Ru, Rh, Ir and NiAl, derived from measurements (three are those of functionals that match molecular beams, one of them RPBE), the mean absolute error was 0.41 eV (46% of the mean size) in rev-vdW-DF2, 0.50 (55%) in r²SCAN+rVV10, 0.35 (39%) in optB88-vdW and 0.16 (18%) in RPBE. On average rev-vdW-DF2 put the 7 from the gas 0.56 eV (77%) too low, the 5 splittings on the surface 0.29 eV (31%) too low and the 3 recombinations 0.28 eV (22%) too high. In rev-vdW-DF2, 29 differences between them of over 0.2 eV (0.87 on average) were 58% off, and 86% had the right sign. So rev-vdW-DF2 missed our pass mark (0.2 eV and 25%, with differences under 50% off and 85% right in sign). RPBE met it. Trends between faces are barely tested. No measured case had a halogen, a precursor or a large ligand, or was on Mo or a silicide.", "In all 26 whole reactions that were checked against tabulated enthalpies (of metal halides, carbonyls and RuO₄), all four methods put the way from the gaseous precursor to the film too far uphill, by a mean 1.6 to 1.9 eV a molecule (47% to 57% of the mean size). Their spread doesn't show this error, and how it's shared among the steps is unknown.", "A random 162 steps were searched again on PET-MAD alone, about three times as hard and from another seed. In rev-vdW-DF2 its top was over 0.1 eV lower (about 14% of a typical barrier) in 24, and that much higher in 11. Only 10 of the lower ones were converged saddles that lead to the products, and those were at most 0.5 eV lower.", "As a test of the program alone, VASP made r²SCAN+rVV10 single points on the same structures for 1099 steps of smaller fragments without spin. Its barriers differed from our DFT code's by a mean 0.004 eV (0.6% of their mean size), and by at most 0.03."], "outcome": "The top is a saddle that was converged on DFT's forces, with a negative curvature along its mode. DFT relaxations from its two sides gave the structures before and after it. Those could stop at 0.05 eV/Å, so either may be a shelf and no true minimum.", "top_above_the_reactants_eV": {"rev-vdW-DF2": 1.69, "r²SCAN+rVV10": 1.94, "optB88-vdW": 1.69, "RPBE": 1.87, "range": "0.25 eV, 14% of their mean size (0.25 eV without RPBE)"}, "reaction_energy_eV": {"rev-vdW-DF2": 1.03, "r²SCAN+rVV10": 1.15, "optB88-vdW": 1.06, "RPBE": 1.29, "range": "0.26 eV, 23% of their mean size (0.12 eV without RPBE)", "signs": "agree"}, "rates": {"about": "By transition-state theory, at kT/h over the highest in free energy of the top and the two sides, with no tunnelling, diffusion or count of equivalent paths. Where two fragments meet, a constant is per site, and is to be multiplied by both coverages. The adsorbate's atoms vibrate harmonically on a rigid slab, with imaginary modes and those under 50 cm⁻¹ raised to that, which understates the entropy of what is loosely bound.", "°C": [200, 300, 400], "forward": {"rev-vdW-DF2_zero_point_change_to_the_top_eV": -0.03, "rev-vdW-DF2_prefactor_over_the_top_at_300_°C_per_s": "4.9e+12", "log10_rate_constant_per_s": {"rev-vdW-DF2": [-5.1, -2.0, 0.2], "r²SCAN+rVV10": [-7.7, -4.1, -1.6], "optB88-vdW": [-5.0, -1.9, 0.3], "RPBE": [-7.0, -3.5, -1.1], "range": [2.7, 2.2, 1.9], "range_without_RPBE": [2.7, 2.2, 1.9]}}, "backward": {"rev-vdW-DF2_zero_point_change_to_the_top_eV": -0.02, "rev-vdW-DF2_prefactor_over_the_top_at_300_°C_per_s": "1.4e+13", "log10_rate_constant_per_s": {"rev-vdW-DF2": [6.2, 7.4, 8.3], "r²SCAN+rVV10": [4.9, 6.4, 7.4], "optB88-vdW": [6.5, 7.7, 8.6], "RPBE": [7.1, 8.2, 9.0], "range": [2.2, 1.8, 1.6], "range_without_RPBE": [1.6, 1.3, 1.2]}}}, "in_rev-vdW-DF2": {"apart": {"Ti(CH3NCH2)*": "Ti to 4 Al and 1 Ti; C to 1 Al; N to 1 Al", "Ti*": "Ti to 4 Al and 1 Ti", "CH3NCH2*": "C to 1 Al and 2 Ti; H to 1 Ti; N to 1 Al and 1 Ti"}, "along_the_path": {"before": {"eV_against_the_top_on_the_structures_mesh": -0.56, "parting_Ti1–N5_Å": 2.02, "bonded": "Ti to 4 Al and 2 Ti; C to 1 Al and 1 Ti; N to 1 Ti"}, "top": {"eV_against_the_top_on_the_structures_mesh": 0.0, "parting_Ti1–N5_Å": 2.95, "bonded": "Ti to 4 Al and 2 Ti; C to 1 Al and 1 Ti; N to 1 Ti"}, "after": {"eV_against_the_top_on_the_structures_mesh": -0.55, "parting_Ti1–N5_Å": 3.61, "bonded": "Ti to 4 Al and 1 Ti; C to 1 Al and 2 Ti; H to 1 Ti; N to 1 Al and 1 Ti"}}, "at_the_top": {"bonds_to_the_slab_Å": {"Ti1–Ti(s)": [2.4, 2.85], "Ti1–Al(s)": [2.72, 2.73, 2.84, 2.85], "C2–Al(s)": [2.11], "C2–Ti(s)": [2.39], "N5–Ti(s)": [1.94]}, "own_bonds_Å": {"C2–H3": 1.12, "C2–H4": 1.11, "C2–N5": 1.45, "N5–C6": 1.45, "C6–H7": 1.11, "C6–H8": 1.11, "C6–H9": 1.1}, "bader_charge_e": "not given, as its basins were doubtful", "work_function_eV": {"clean": 4.29, "with_it": 3.65}, "d_band_centre_of_the_bonded_atoms_when_clean_eV": 1.13, "moment_of_the_cell_μB": 0.44, "largest_move_of_a_slab_atom_Å": 0.86, "wavenumbers_cm-1": "119i 104 118 150 192 193 203 260 290 363 527 622 873 1047 1072 1127 1148 1169 1370 1386 1413 1435 2767 2839 2861 2910 2947", "structure_Å": "Ti1 0.00 0.00 0.95; C2 0.64 -3.91 1.33; H3 1.41 -3.76 2.13; H4 0.22 -4.93 1.46; N5 -0.38 -2.89 1.40; C6 -0.98 -2.71 2.71; H7 -0.23 -2.31 3.43; H8 -1.36 -3.66 3.12; H9 -1.82 -1.99 2.65; Ti(s) -0.03 -2.47 -0.46; Ti(s) 0.00 0.25 -1.44; Al(s) 2.34 -1.05 0.05; Al(s) -2.34 -1.00 -0.01; Al(s) 2.10 1.65 -0.01; Al(s) -2.09 1.68 -0.01; Al(s) 2.33 -3.91 0.05"}}, "doubts": ["Some of these results are doubtful; see the notes after them."], "notes_on_the_results": {"doubts": ["Ti* has a moment, but r²SCAN+rVV10 would make the whole slab a magnet. So that method ran without spin, and its energy includes rev-vdW-DF2's change with spin, of -0.03 eV.", "The top moves an atom of the slab by 0.86 Å, so it doesn't simply lie on the face as that was cut.", "The top has a moment, but r²SCAN+rVV10 would make the whole slab a magnet. So that method ran without spin, and its energy includes rev-vdW-DF2's change with spin, of -0.02 eV."]}, "run_times": ["a search for a fragment's poses with the learned potential PET-MAD (93 atoms): 772 s on 16 vCPUs (Intel Xeon).", "a search for a step's saddles with the learned potential PET-MAD (93 atoms): 2,095 s on 16 vCPUs (AMD EPYC).", "rev-vdW-DF2 search for a saddle and its ends in our DFT code, with the learned potential PET-MAD choosing the steps (93 atoms): 1,211 s on 16 vCPUs (AMD EPYC).", "rev-vdW-DF2 relaxation of a slab in our DFT code (84 atoms): 24 s on 16 vCPUs (AMD EPYC).", "rev-vdW-DF2 single point on a slab in our DFT code, with a search for lower electronic states, 4 runs (84 to 93 atoms): 22 to 260 s each on 16 vCPUs (AMD EPYC, Intel Xeon).", "r²SCAN+rVV10 single point on a slab in our DFT code, with a search for lower electronic states, 2 runs (84 to 93 atoms): 85 to 303 s each on 16 vCPUs (AMD EPYC, Intel Xeon).", "optB88-vdW single point on a slab in our DFT code, with a search for lower electronic states, 2 runs (84 to 93 atoms): 35 to 344 s each on 16 vCPUs (AMD EPYC).", "RPBE single point on a slab in our DFT code, with a search for lower electronic states, 2 runs (84 to 93 atoms): 26 to 357 s each on 16 vCPUs (AMD EPYC).", "searches for saddles and their ends with a learned potential, and not DFT (93 atoms): 11 s on one shared H100.", "rev-vdW-DF2 force constants of an adsorbate by finite differences in our DFT code, 2 runs (93 atoms): 509 to 1,749 s each on 16 vCPUs (AMD EPYC, Intel Xeon)."]}